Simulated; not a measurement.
{"formula": "Ti4NiSi4", "space_group": "Pnma", "property": "electric field gradients and quadrupole couplings", "method": {"name": "r²SCAN", "program": "our DFT code", "known_error": "In our tests on 74 crystals, 83 quadrupole couplings of various elements lay typically 10% from the measured ones, and within 25% four times in five, though small ones can be far off."}, "notes": ["The gradients are for atoms at rest. Vzz is the tensor's principal value of largest size. A coupling is the size of eQVzz/h, for the isotope's tabulated quadrupole moment Q (Stone, IAEA, INDC(NDS)-0833, 2021). A site's number counts its element's sites in the structure's order.", "The gradient at Ni is less sure than the known error says. In our repeats of gradients over 0.3 × 10²¹ V/m² that passed our other checks, our DFT code's and VASP's sizes differed by over a quarter at 17 of 48 sites of Ni and 12 of 44 of Ir, against 4% of all others."], "caution": "Some of these results are doubtful; see the notes after them.", "values": {"sites": {"Ti1": {"Vzz_1e21_V_per_m2": 2.9, "asymmetry": 0.4, "Vzz_axis": "towards a neighbouring Si", "isotope": "49Ti", "quadrupole_coupling_size_MHz": 17.3, "highest_NQR_line_MHz": 3.66}, "Ti2": {"Vzz_1e21_V_per_m2": -2.13, "asymmetry": 0.81, "Vzz_axis": "at 20° to its shortest bond (to Si)", "isotope": "49Ti", "quadrupole_coupling_size_MHz": 12.7, "highest_NQR_line_MHz": 2.53}, "Ti3": {"Vzz_1e21_V_per_m2": 3.38, "asymmetry": 0.09, "Vzz_axis": "along b", "isotope": "49Ti", "quadrupole_coupling_size_MHz": 20.2, "highest_NQR_line_MHz": 4.32}, "Ti4": {"Vzz_1e21_V_per_m2": 1.72, "asymmetry": 0.47, "Vzz_axis": "at 70° to its shortest bond (to Si)", "isotope": "49Ti", "quadrupole_coupling_size_MHz": 10.3, "highest_NQR_line_MHz": 2.16}, "Ti5": {"Vzz_1e21_V_per_m2": 1.14, "asymmetry": 0.72, "Vzz_axis": "towards a neighbouring Si", "isotope": "49Ti", "quadrupole_coupling_size_MHz": 6.8, "highest_NQR_line_MHz": 1.38}, "Ti6": {"Vzz_1e21_V_per_m2": 1.81, "asymmetry": 0.68, "Vzz_axis": "towards a neighbouring Si", "isotope": "49Ti", "quadrupole_coupling_size_MHz": 10.8, "highest_NQR_line_MHz": 2.21}, "Ti7": {"Vzz_1e21_V_per_m2": -2.12, "asymmetry": 0.62, "Vzz_axis": "along b (towards a neighbouring Ti)", "isotope": "49Ti", "quadrupole_coupling_size_MHz": 12.7, "highest_NQR_line_MHz": 2.61}, "Ni": {"Vzz_1e21_V_per_m2": -2.53, "asymmetry": 0.38, "isotope": "61Ni", "quadrupole_coupling_size_MHz": 9.91, "highest_NQR_line_MHz": 5.07}, "Si1": {"Vzz_1e21_V_per_m2": -3.05, "asymmetry": 0.57}, "Si2": {"Vzz_1e21_V_per_m2": 3.53, "asymmetry": 0.4}, "Si3": {"Vzz_1e21_V_per_m2": -2.94, "asymmetry": 0.3}, "Si4": {"Vzz_1e21_V_per_m2": -2.08, "asymmetry": 0.66}, "Si5": {"Vzz_1e21_V_per_m2": 2.29, "asymmetry": 0.94}, "Si6": {"Vzz_1e21_V_per_m2": -4.08, "asymmetry": 0.81}, "Si7": {"Vzz_1e21_V_per_m2": 3.46, "asymmetry": 0.88}}}, "structure": {"cell": {"a": 15.595, "b": 5.065, "c": 12.726}, "sites": [["Ti", "4c", 0.0373, 0.25, 0.1507], ["Ti", "4c", 0.053, 0.25, 0.5305], ["Ti", "4c", 0.0534, 0.25, 0.7637], ["Ti", "4c", 0.2098, 0.25, 0.321], ["Ti", "4c", 0.3208, 0.25, 0.9569], ["Ti", "4c", 0.3517, 0.25, 0.6817], ["Ti", "8d", 0.1343, 0.0032, 0.9573], ["Ni", "8d", 0.1844, 0.0026, 0.6584], ["Si", "4c", 0.1984, 0.25, 0.1155], ["Si", "4c", 0.2164, 0.25, 0.8062], ["Si", "4c", 0.2292, 0.25, 0.5193], ["Si", "4c", 0.3789, 0.25, 0.2894], ["Si", "4c", 0.4322, 0.25, 0.1125], ["Si", "4c", 0.4859, 0.25, 0.5552], ["Si", "8d", 0.0649, 0.5041, 0.3403]], "relaxed_in": "r²SCAN", "starting_structure": "a calculated one from the Materials Project"}, "ground_state": {"method": "r²SCAN", "program": "our DFT code", "energy_above_hull_meV_per_atom": 27, "magnetic_order": "none"}, "notes_on_the_results": {"notes": ["At Ni, Si1, Si2, Si3, Si4, Si5, Si6 and Si7, a coarser mesh of k-points may change the gradient by up to a quarter, or by 0.04 × 10²¹ V/m² where it is small.", "Where the asymmetry is near 1, Vzz's sign and axis say little."]}, "run_times": {"this_property": ["Our DFT code, r²SCAN single point with electric field gradients, 2 runs (72 atoms): 63 s (60 k-points) and 2.0 min (108 k-points) on 16 vCPUs (AMD EPYC)."]}}